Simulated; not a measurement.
{"formula": "La4N2S3", "space_group": "C2/m", "property": "phonon spectrum", "method": {"name": "harmonic phonons by finite displacements in r²SCAN+rVV10", "program": "The DFT code for the forces and phonopy 4.13 for the interpolation, with our own scripts for the force constants and sums", "known_error": "In our tests of r²SCAN on insulators without moments, the highest optical frequency at Γ, without any longitudinal shift, was typically 1.3% from the measured one (91 crystals) and the entropy at 298 K 1.2% (62), with nine in ten within about 6 and 4%, but one soft polar mode was 30% too low."}, "notes": ["The force constants are from frozen waves at 6 distinct wavevectors, on a superlattice that is at least 8 Å across.", "The LO–TO splitting is from Born charges and ε∞ found by perturbation theory with r²SCAN.", "The optical frequencies at Γ are without the shift of the longitudinal modes.", "On a superlattice under 10 Å across the displacements may be off by 5% or more, since it has few of the long waves on which they rest.", "The sums over the modes are given whether or not the crystal survives to each temperature, and leave out anharmonicity and thermal expansion.", "An instability between the calculated wavevectors could be missed, as could a weak one to a uniform strain.", "The Debye temperature is that of a Debye spectrum with the same mean frequency, and can lie far from the usual one, which rests on the sound waves.", "The dispersion's lines are in the reciprocal axes of the conventional cell, and run from Γ up to the wave that doubles the primitive cell. A point with * is interpolated, which is least sure for the lowest branches, and can make a real mode imaginary. At ζ = 0 the longitudinal modes have their shift for that direction. On a superlattice under 10 Å across, a low mode with * can be off by half or more, as one was in our test of HfVGe.", "Wavevectors q are in the reciprocal axes of the conventional cell.", "The remaining notes are on the crystal's structure and ground state.", "The gap in r²SCAN+rVV10 is typically 20 to 30% too narrow, by our tests."], "caution": "The crystal's structure or ground state is in some doubt; see the notes after the results.", "structure": {"cell": {"a": 13.697, "b": 4.08, "c": 10.652, "beta": 131.17}, "sites": [["La", "4i", 0.2555, 0, 0.3609], ["La", "4i", 0.4365, 0, 0.1384], ["N", "4i", 0.349, 0, 0.6434], ["S", "2a", 0, 0, 0], ["S", "4i", 0.1597, 0, 0.7729]], "relaxed_in": "r²SCAN+rVV10", "starting_structure": "a calculated one from the Open Quantum Materials Database"}, "values": {"has_imaginary_modes": false, "highest_frequency_cm-1": 607, "optical_frequencies_at_gamma_cm-1": [81, 82, 87, 102, 111, 116, 127, 146, 161, 172, 195, 199, 200, 202, 217, 223, 233, 249, 279, 332, 337, 456, 485, 566], "highest_longitudinal_frequency_at_gamma_cm-1": 607, "frequencies_at_zone_boundary_cm-1": {"q = (0, 0, 1/2)": [36, 48, 54, 59, 85, 85, 97, 110, 125, 131, 132, 157, 186, 194, 194, 201, 204, 224, 231, 233, 280, 280, 330, 333, 456, 572, 590], "q = (1, 0, 1/2)": [37, 56, 77, 78, 80, 83, 95, 98, 107, 130, 138, 144, 182, 198, 198, 201, 204, 221, 225, 249, 279, 287, 331, 344, 470, 527, 578], "q = (1, 0, 0)": [62, 64, 72, 77, 78, 82, 93, 107, 116, 122, 138, 147, 183, 188, 197, 199, 212, 222, 222, 243, 280, 293, 330, 340, 480, 514, 596], "q = (1/2, 1/2, 0)": [75, 85, 90, 95, 110, 113, 119, 126, 127, 130, 138, 157, 176, 183, 200, 218, 225, 227, 230, 232, 248, 333, 337, 401, 402, 526, 530], "q = (1/2, 1/2, 1/2)": [78, 84, 98, 99, 108, 110, 118, 120, 126, 131, 144, 152, 175, 186, 199, 220, 224, 227, 232, 232, 246, 334, 334, 399, 408, 524, 528]}, "dispersion_cm-1": {"(ζ, 0, 0)": {"ζ = 0": [0, 0, 0, 81, 82, 87, 111, 111, 116, 141, 146, 161, 177, 195, 199, 200, 206, 221, 223, 233, 274, 279, 332, 337, 463, 566, 591], "ζ = 1/2*": [39, 45, 57, 78, 78, 87, 102, 107, 108, 132, 146, 156, 179, 195, 195, 200, 208, 222, 224, 234, 279, 283, 330, 336, 473, 545, 592], "ζ = 1": [62, 64, 72, 77, 78, 82, 93, 107, 116, 122, 138, 147, 183, 188, 197, 199, 212, 222, 222, 243, 280, 293, 330, 340, 480, 514, 596]}, "(0, ζ, 0)": {"ζ = 0": [0, 0, 0, 81, 82, 89, 102, 111, 116, 127, 146, 161, 172, 199, 200, 202, 215, 217, 233, 236, 249, 332, 337, 422, 456, 485, 566], "ζ = 1/2*": [80, 83, 94, 102, 106, 114, 115, 117, 124, 132, 142, 159, 179, 180, 201, 221, 223, 228, 228, 233, 248, 333, 335, 397, 411, 526, 526], "ζ = 1": [62, 64, 72, 77, 78, 82, 93, 107, 116, 122, 138, 147, 183, 188, 197, 199, 212, 222, 222, 243, 280, 293, 330, 340, 480, 514, 596]}, "(0, 0, ζ)": {"ζ = 0": [0, 0, 0, 81, 82, 87, 111, 112, 116, 134, 146, 161, 173, 195, 199, 200, 203, 223, 232, 233, 279, 279, 332, 337, 456, 566, 597], "ζ = 1/4*": [17, 27, 47, 70, 74, 94, 107, 111, 118, 128, 149, 154, 179, 194, 197, 200, 203, 223, 231, 233, 280, 280, 331, 335, 456, 569, 594], "ζ = 1/2": [36, 48, 54, 59, 85, 85, 97, 110, 125, 131, 132, 157, 186, 194, 194, 201, 204, 224, 231, 233, 280, 280, 330, 333, 456, 572, 590]}}, "density_of_states": {"bin_width_cm-1": 40, "percent_of_modes": [1, 8, 20, 15, 10, 19, 4, 2, 7, 2, 3, 1, 2, 4, 2]}, "mean_frequency_cm-1": 213, "mean_frequency_by_element_cm-1": {"La": 127, "N": 407, "S": 198}, "debye_temperature_of_the_mean_frequency_K": 408, "widest_gap_cm-1": 0, "zero_point_energy_meV_per_atom": 39.6, "vibrational_free_energy_meV_per_atom": {"50 K": 39, "100 K": 36, "200 K": 19, "298 K": -8, "600 K": -131, "1000 K": -353}, "vibrational_entropy_J_per_K_mol_atoms": {"50 K": 3.0, "100 K": 9.9, "200 K": 21.8, "298 K": 30.3, "600 K": 46.7, "1000 K": 59.2}, "isochoric_heat_capacity_J_per_K_mol_atoms": {"50 K": 6.3, "100 K": 13.7, "200 K": 20.1, "298 K": 22.4, "600 K": 24.2, "1000 K": 24.7}, "isochoric_specific_heat_at_298_K_J_per_g_K": 0.296, "mean_on_site_force_constant_N_per_m": {"La": 163, "N": 147, "S": 82}, "rms_displacement_along_one_axis_at_298_K_Å": {"La": 0.08, "N": 0.089, "S": 0.101}, "rms_displacement_along_one_axis_at_0_K_Å": {"La": 0.034, "N": 0.059, "S": 0.055}, "rms_displacement_by_axis_at_298_K_Å": {"La": {"a": 0.082, "b": 0.075, "c": 0.078}, "N": {"a": 0.096, "b": 0.087, "c": 0.09}, "S": {"a": 0.096, "b": 0.087, "c": 0.093}}}, "ground_state": {"method": "r²SCAN+rVV10", "program": "dft", "energy_above_hull_meV_per_atom": 15, "magnetic_order": "none"}, "notes_on_the_results": {"notes": ["The zone's boundary is listed only where a wave doubles the cell. The softest mode there has 77% of its kinetic energy on La and 20% on S, and moves the atoms mostly along a. S moves furthest.", "The spectrum has no gap wider than 6 cm⁻¹.", "The remaining notes are on the crystal's structure and ground state.", "The crystal lies 15 meV per atom above another structure of this formula, one from the Materials Project in space group Pnnm."]}, "run_times": {"this_property": ["r²SCAN+rVV10 single point, 81 runs: from 9 s (9 atoms, 128 k-points) to 47 s (18 atoms, 64 k-points) on 16 vCPUs, summing to 24 min.", "r²SCAN DFPT permittivity and Born charges with their ground state (9 atoms, 81 k-points, further k-points of its own for the field's response): 30 s on 16 vCPUs (Intel Xeon).", "phonopy, phonon spectrum and thermal properties from given force constants (9 atoms): 3 s on 4 vCPUs (AMD EPYC).", "phonopy, phonon density of states from given force constants (9 atoms): 2 s on 4 vCPUs (AMD EPYC).", "phonopy, phonon dispersion from given force constants (9 atoms): 2 s on 4 vCPUs (AMD EPYC).", "Together these used 6.6 vCPU-hours."]}}